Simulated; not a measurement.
{"formula": "TlLaZnTe3", "space_group": "Cmcm", "property": "relaxed structure and formation energy", "method": {"name": "r²SCAN+rVV10", "program": "our DFT code"}, "notes": ["A learned potential took the relaxation's first steps, and DFT finished it. No distortion of lower symmetry was looked for, except any that an order of spins or orbitals brings, so the crystal may be unstable against one.", "The values with spin–orbit coupling rest on a further run, with no atom moved. All the others leave it out. In our tests on six compounds, our DFT code and VASP differed by 0.01 eV per atom on average in the coupling's effect on the formation energy.", "The hull is built from a list of measured and predicted phases of these elements, in the same method. Most of those were relaxed by a learned potential and then loosely by DFT, which in a few left the potential's cell as it was.", "Without spin–orbit coupling, which lowers free atoms of Tl, Pb, Bi and Po, the cohesive energy is too high.", "A label such as Te1 counts that element's sites, in the structure's order.", "Our list of phases has no other structure of this formula, so none was compared.", "The gap in r²SCAN+rVV10 is typically 20 to 30% too narrow, by our tests.", "With spin–orbit coupling a gap in r²SCAN+rVV10 is usually too narrow, so it needn't be nearer the real one than the gap without."], "values": {"formation_energy_eV_per_atom": -1.027, "energy_above_hull_meV_per_atom": 31, "cohesive_energy_eV_per_atom": 3.66, "band_gap_eV": 1.73, "gap_is_direct": false, "least_direct_gap_eV": 1.76, "density_g_per_cm3": 6.49, "volume_Å3_per_atom": 33.73, "magnetic_order": "none", "formation_energy_with_spin_orbit_eV_per_atom": -0.998, "band_gap_with_spin_orbit_eV": 1.58, "least_direct_gap_with_spin_orbit_eV": 1.62, "dimensions_of_bonding": 3, "is_polar": false, "nearest_neighbours_Å": {"Zn–Te": 2.65, "La–Te": 3.2, "Tl–Te": 3.48}, "neighbours": {"Tl": "6 Te (4 at 3.48 and 2 at 3.52 Å) [TlTe₆ trigonal prism]", "La": "6 Te at 3.20 Å [LaTe₆ octahedron]", "Zn": "4 Te (2 at 2.65 and 2 at 2.77 Å) [ZnTe₄ tetrahedron]", "Te1": "2 Zn at 2.77 Å (107° apart), 2 La at 3.20 Å and 2 Tl at 3.52 Å", "Te2": "1 Zn at 2.65 Å, 2 La at 3.20 Å and 2 Tl at 3.48 Å"}, "shortest_distances_of_other_pairs_Å": {"La–Zn": 3.79, "Tl–Zn": 3.87}, "lowest_mixture_of_other_formulas": [{"formula": "TlLaTe2", "space_group": "R-3m", "share_of_atoms": 0.667, "formation_energy_eV_per_atom": -1.321, "structure_is_by_analogy": true}, {"formula": "ZnTe", "space_group": "F-43m", "share_of_atoms": 0.333, "formation_energy_eV_per_atom": -0.534, "structure_is_from": "the Materials Project"}], "energy_above_that_mixture_meV_per_atom": 31}, "structure": {"cell": {"a": 4.469, "b": 15.05, "c": 12.036}, "sites": [["Tl", "4c", 0, 0.2468, 0.25], ["La", "4a", 0, 0, 0], ["Zn", "4c", 0, 0.537, 0.25], ["Te", "4c", 0, 0.9277, 0.25], ["Te", "8f", 0, 0.3589, 0.5725]], "relaxed_in": "r²SCAN+rVV10", "before_relaxation": {"source": "a calculated one from the Open Quantum Materials Database", "space_group": "Cmcm", "cell": {"a": 4.49, "b": 15.472, "c": 12.093}, "sites": [["Tl", "4c", 0, 0.2448, 0.25], ["La", "4a", 0, 0, 0], ["Zn", "4c", 0, 0.5352, 0.25], ["Te", "4c", 0, 0.9272, 0.25], ["Te", "8f", 0, 0.3623, 0.5716]]}}, "notes_on_the_results": {"notes": ["Through its 6 Te, Tl shares faces with 2 Tl, edges with 2 La and 3 Zn, and corners with 8 La and 2 Zn. Through its 6 Te, La shares edges with 2 Tl, 2 La and 4 Zn, and corners with 8 Tl and 2 La (La–Te–La 140°). Through its 4 Te, Zn shares edges with 3 Tl and 4 La, and corners with 2 Tl and 2 Zn (Zn–Te–Zn 107°).", "The formation energy is relative to hcp Tl, double hcp La, hcp Zn and trigonal Te.", "No moments survive from a start with parallel spins.", "The band gap is indirect, from a point near k = (0, 0.5, 0) to a point near k = (0, 0.33, 0). At their nearest, the two edges' k-points lie 0.07 Å⁻¹ apart. The least direct gap lies at a point near k = (0, 0.46, 0). Here k is in the reciprocal axes of the conventional cell."], "on_the_method": {"known_error": "On compounds with a large volume per atom in our tests, it missed measured formation enthalpies by 0.06 eV per atom and volumes by 1.7% on average. Its competing phases and elements may have used any of our builds. Put on one zero, their energies agreed within 0.13 meV per atom in nine of ten, but about one magnetic run in fifty ended in another state."}}, "run_times": {"relaxation_and_ground_state": ["The learned potential PET-MAD, first guess at the structure, which DFT may not use (12 atoms): 8 s on 4 vCPUs (AMD EPYC).", "Our DFT code, r²SCAN+rVV10 single point, 2 runs (12 atoms): 12 s (20 k-points) and 24 s (24 k-points, spin-polarised) on 4 vCPUs (Intel Xeon).", "Our DFT code, r²SCAN+rVV10 relaxation (12 atoms, 24 k-points, 8 steps): 38 s on 4 vCPUs (Intel Xeon).", "Our DFT code, r²SCAN+rVV10 relaxation (12 atoms, 96 k-points, 3 steps): 11 s on 16 vCPUs (Intel Xeon).", "Our DFT code, r²SCAN+rVV10 single point with band energies (12 atoms, 24 k-points, bands at 49 k-points): 10 s on 16 vCPUs (Intel Xeon).", "Our DFT code, r²SCAN+rVV10 single point with band energies, 2 runs (12 atoms, 24 k-points): 11 s (bands at 14 k-points) and 31 s (bands at 26 k-points) on 4 vCPUs (Intel Xeon).", "Our DFT code, r²SCAN+rVV10+SOC single point with band energies, 2 runs (12 atoms, 20 k-points): 18 s (with a search for the band edges over many further k-points) and 23 s (bands at 11 k-points) on 16 vCPUs (Intel Xeon).", "Together these used 25 vCPU-minutes."]}}